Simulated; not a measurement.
{"formula": "K2CeW3O12", "space_group": "R-3m", "property": "spin–orbit splittings at the band edges", "method": {"name": "r²SCAN with spin–orbit coupling", "program": "dft", "known_error": "In our tests on 11 semiconductors with no atom heavier than tellurium, r²SCAN's split-off energies were typically 5% under the measured ones (in Carrier and Wei, arXiv:cond-mat/0403409), while its gaps are usually too narrow, and its spin splittings have had only one test against measurement (Sakano et al., arXiv:1205.3005)."}, "notes": ["The bands, and so the gap, were made self-consistent with spin–orbit coupling, with no atom moved.", "The crystal has an inversion, which with time reversal keeps every level twofold, so no band's spins are split.", "Coordinates of k are in the reciprocal axes of the conventional cell.", "The remaining notes are on the crystal's structure and ground state.", "The gap in r²SCAN is typically 20 to 30% too narrow, by our tests.", "With spin–orbit coupling a gap in r²SCAN is usually too narrow, so it needn't be nearer the real one than the gap without."], "caution": "Some of these results are doubtful; see the notes after them.", "structure": {"cell": {"a": 7.382, "c": 18.83}, "sites": [["K", "6c", 0, 0, 0.3381], ["Ce", "3a", 0, 0, 0], ["W", "9d", 0.5, 0, 0.5], ["O", "18h", 0.1204, 0.8796, 0.1784], ["O", "18h", 0.1442, 0.8558, 0.9324]], "relaxed_in": "r²SCAN", "starting_structure": "a calculated one from the Alexandria database"}, "values": {"r²SCAN_gap_without_the_coupling_eV": 2.18, "r²SCAN_gap_with_the_coupling_eV": 2.04, "valence_top_at": "zone-boundary point k = (0, 0, 1.5)", "conduction_bottom_at": "zone-boundary point k = (0, 0, 1.5)", "valence_spin_splitting_meV": 0, "valence_spin_splitting_coefficient_α_eV_Å": 0, "conduction_spin_splitting_meV": 0, "conduction_spin_splitting_coefficient_α_eV_Å": 0}, "ground_state": {"method": "r²SCAN", "program": "dft", "energy_above_hull_meV_per_atom": 84, "magnetic_order": "none"}, "notes_on_the_results": {"notes": ["Without the coupling, the valence edge at the zone-boundary point k = (0, 0, 1.5) has three levels within 85 meV. With it, the second pair of levels there lies 80 meV lower than the first, and the third 138 meV lower. The closest fit to one threefold level has a split-off energy of 77 meV. That doesn't count as a value, since without the coupling another level lies 494 meV lower, and the coupling here may be strong enough to mingle the two.", "Without the coupling, the conduction edge isn't a threefold level that lies clear of the other bands, so it gets no split-off energy."]}, "run_times": {"this_property": ["r²SCAN+SOC single point with band energies (18 atoms, 3×3×3 k-mesh, with a search for the band edges over many further k-points): 11 s on 16 vCPUs (Intel Xeon)."]}}